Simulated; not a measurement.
{"formula": "TiCu4ZnAl2", "space_group": "P4/mmm", "property": "plasma frequency and Fermi velocity", "method": {"name": "r²SCAN", "program": "The DFT code and BoltzTraP2 26.3.1", "known_error": "In our tests on 28 metals, its plasma frequencies missed the measured ones by 13% in the median and were mostly too high, most of all in the magnets Fe and FeSn, at 1.7 and 2.6 times the measured."}, "notes": ["BoltzTraP2 interpolated the bands from 180 irreducible k-points. The sums over the Fermi surface are at 300 K, without spin–orbit coupling. The plasma frequency is Drude's, unscreened. All electrons are taken to have one mean free path λ, which isn't calculated. Correlations that make electrons heavier are left out."], "structure": {"cell": {"a": 4.028, "c": 6.484}, "sites": [["Ti", "1a", 0, 0, 0], ["Cu", "4i", 0, 0.5, 0.2599], ["Zn", "1d", 0.5, 0.5, 0.5], ["Al", "1b", 0, 0, 0.5], ["Al", "1c", 0.5, 0.5, 0]], "relaxed_in": "r²SCAN", "starting_structure": "a calculated one from the Open Quantum Materials Database"}, "values": {"plasma_frequency_eV": 4.86, "rms_fermi_velocity_1e5_m_per_s": 5.49, "resistivity_times_mean_free_path_1e-16_ohm_m2": 12.6, "lowest_plasma_frequency_eV": 4.14, "highest_plasma_frequency_eV": 5.18, "resistivity_times_mean_free_path_along_best_axis_1e-16_ohm_m2": 11.5, "resistivity_times_mean_free_path_along_worst_axis_1e-16_ohm_m2": 15.7}, "ground_state": {"method": "r²SCAN", "program": "dft", "energy_above_hull_meV_per_atom": 49, "magnetic_order": "none"}, "notes_on_the_results": {"notes": ["The plasma frequency is 5.18 eV in the ab plane and 4.14 along c, with a root mean square of 4.86. On their own k-mesh, these sums have 0.39 states per eV and atom at the Fermi level.", "The resistivity times λ is 11.5 × 10⁻¹⁶ Ω m² in the ab plane and 15.7 along c, with a harmonic mean of 12.6."]}, "run_times": {"this_property": ["r²SCAN single point with band energies, 2 runs (8 atoms, 392 k-points): 11 s (bands at 75 k-points) and 11 s (bands at 180 k-points) on 4 vCPUs (AMD EPYC).", "r²SCAN single point with band energies (8 atoms, 392 k-points, bands at 320 k-points): 10 s on 16 vCPUs (AMD EPYC).", "BoltzTraP2, band interpolation and Boltzmann transport, 2 runs (8 atoms): 8 s (6 bands, 75 irreducible k-points) and 9 s (7 bands, 180 irreducible k-points) on 4 vCPUs (Intel Xeon).", "Together these used 5.3 vCPU-minutes."]}}